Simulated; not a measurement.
{"formula": "Ti3Co5", "space_group": "Cmmm", "property": "relaxed structure and formation energy", "method": {"name": "r²SCAN", "program": "dft", "known_error": "On magnetic metals in our tests, it missed measured formation enthalpies by 0.08 eV per atom and volumes by 2% on average. Its competing phases and elements may have used any of our builds. Put on one zero, their energies agreed within 0.13 meV per atom in nine of ten, but about one magnetic run in fifty ended in another state."}, "notes": ["A learned potential took the relaxation's first steps, and DFT finished it. No distortion of lower symmetry was looked for, except any that an order of spins or orbitals brings, so the crystal may be unstable against one.", "The hull is built from a list of measured and predicted phases of these elements, in the same method. Most of those were relaxed by a learned potential and then loosely by DFT, which in a few left the potential's cell as it was.", "In our tests the cohesive energies of 22 transition metals missed by 0.4 eV per atom on average, and a compound carries its elements' errors in proportion.", "The states at the Fermi level are averaged over about 0.1 eV.", "A label such as Ti1 counts that element's sites, in the structure's order.", "The formation energy is relative to ω-Ti (lower in r²SCAN than its usual form) and ferromagnetic fcc Co (lower in r²SCAN than its usual form).", "r²SCAN puts the magnetic metals Cr, Fe and Co too low in energy beside many of their compounds, so one that has been made can seem unstable, most of all where that element is among its competing phases. In our tests, the formation energies of CoSb, Co₂P, Zr₂Co, HfCo₂, FeGe, FeSi and Cr₃Si lay about 0.1 to 0.2 eV per atom above measured ones, but those of Pt's alloys with Cr or Fe (CrPt₃, FePt, FePt₃ and Fe₃Pt) lay about as far below.", "r²SCAN can give a metal moments that are too large, or that the real one lacks, and can choose the wrong order."], "values": {"formation_energy_eV_per_atom": -0.278, "energy_above_hull_meV_per_atom": 28, "cohesive_energy_eV_per_atom": 4.99, "band_gap_eV": 0.0, "states_at_fermi_level_per_eV_per_atom": 0.45, "unenhanced_sommerfeld_coefficient_mJ_per_K2_per_mol_of_atoms": 1.06, "density_g_per_cm3": 7.23, "volume_Å3_per_atom": 12.59, "magnetic_order": "ferromagnetic", "kind_of_order_is_decided_in_this_method": true, "net_moment_μB_per_formula_unit": 5.09, "dimensions_of_bonding": 3, "is_polar": false, "nearest_neighbours_Å": {"Ti–Co": 2.47, "Co–Co": 2.53}, "neighbours": {"Ti1": "10 Co (4 at 2.50, 4 at 2.53 and 2 at 2.95 Å) and 4 Ti at 3.02 Å", "Ti2": "10 Co at 2.47 to 2.82 Å and 4 Ti (2 at 2.97 and 2 at 3.02 Å)", "Co1": "8 Co (4 at 2.53 and 4 at 2.59 Å) and 6 Ti (4 at 2.82 and 2 at 2.95 Å)", "Co2": "6 Ti (2 at 2.53 and 4 at 2.55 Å) and 8 Co (2 at 2.53, 4 at 2.92 and 2 at 2.95 Å)", "Co3": "6 Ti (2 at 2.47, 2 at 2.50 and 2 at 2.60 Å) and 7 Co (2 at 2.59, 1 at 2.79 and 4 at 2.92 Å)"}, "lowest_mixture_of_other_formulas": [{"formula": "TiCo", "space_group": "Pm-3m", "share_of_atoms": 0.75, "formation_energy_eV_per_atom": -0.408, "structure_is_from": "the Materials Project"}, {"formula": "Co", "share_of_atoms": 0.25}], "energy_above_that_mixture_meV_per_atom": 28}, "structure": {"cell": {"a": 5.907, "b": 8.23, "c": 4.143}, "sites": [["Ti", "2a", 0, 0, 0], ["Ti", "4j", 0, 0.2673, 0.5], ["Co", "2b", 0.5, 0, 0], ["Co", "4e", 0.25, 0.25, 0], ["Co", "4h", 0.2361, 0, 0.5]], "relaxed_in": "r²SCAN", "before_relaxation": {"source": "a calculated one from the Alexandria database", "space_group": "Cmmm", "cell": {"a": 6.482, "b": 7.725, "c": 3.911}, "sites": [["Ti", "2a", 0, 0, 0], ["Ti", "4j", 0, 0.2899, 0.5], ["Co", "2b", 0.5, 0, 0], ["Co", "4e", 0.25, 0.25, 0], ["Co", "4h", 0.217, 0, 0.5]]}}, "notes_on_the_results": {"notes": ["Another structure of this formula, one built by analogy with a form of Ti₃Rh₅, in space group Pbam, lies 12 meV per atom above the crystal."]}, "run_times": {"relaxation_and_ground_state": ["The learned potential PET-OMat, first guess at the structure, which DFT may not use (8 atoms): 6 s on 4 vCPUs (AMD EPYC).", "r²SCAN single point, 4 runs (8 atoms, spin-polarised): from 37 s (90 k-points) to 53 s (384 k-points, light settings) on 4 vCPUs, summing to 2.8 min.", "r²SCAN relaxation, 3 runs (8 atoms, spin-polarised): from 23 s (420 k-points, 4 steps) to 57 s (384 k-points, 14 steps) on 4 vCPUs, summing to 2.1 min.", "r²SCAN single point, 16 runs: from 10 s (8 atoms, 288 k-points, light settings) to 38 s (16 atoms, 144 k-points, spin-polarised, light settings) on 4 vCPUs (AMD EPYC), summing to 6.0 min.", "r²SCAN single point, 8 runs (16 atoms, spin-polarised): from 11 s (144 k-points, light settings) to 67 s (500 k-points) on 16 vCPUs (AMD EPYC), summing to 3.7 min.", "r²SCAN single point (8 atoms, 864 k-points, spin-polarised): 56 s on 4 vCPUs (Intel Xeon Platinum 8259CL).", "r²SCAN relaxation, 3 runs (spin-polarised, 7 steps): from 18 s (8 atoms, 420 k-points) to 67 s (16 atoms, 192 k-points) on 16 vCPUs (AMD EPYC), summing to 2.5 min.", "r²SCAN single point with band energies (8 atoms, 864 k-points, bands at 346 k-points, spin-polarised): 4 s on one H100 GPU.", "Together these used 2.4 vCPU-hours and 4 s of an H100."]}}